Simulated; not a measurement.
{"formula": "Sc2VPt9", "space_group": "P4/mmm", "property": "electric field gradients and quadrupole couplings", "method": {"name": "r²SCAN", "program": "dft", "known_error": "These runs use the DFT code's usual PAW data, as the ground state did."}, "notes": ["The gradients are for atoms at rest. Vzz is the tensor's principal value of largest size. A coupling is the size of eQVzz/h, for the isotope's tabulated quadrupole moment Q (Stone, IAEA, INDC(NDS)-0833, 2021). A site's number counts its element's sites in the structure's order.", "Spin–orbit coupling is left out, which can move the gradients at and beside Pt. In our tests it moved some heavy elements' by next to nothing, and Bi's in Bi₂Se₃ by over half.", "The gradients are those of the magnetic state, whose order, uneven filling of the orbitals or slight distortion can give a site a gradient or an asymmetry that the structure's symmetry forbids. Where it makes a site's atoms differ, the largest is given. An NQR line leaves out the hyperfine field of that order, which would split it.", "The remaining notes are on the crystal's structure and ground state.", "r²SCAN can give a metal moments that are too large, or that the real one lacks, and can choose the wrong order."], "caution": "Some of these results are doubtful; see the notes after them.", "values": {"sites": {"Sc": {"Vzz_1e21_V_per_m2": 0.14, "asymmetry": 0.0, "isotope": "45Sc", "quadrupole_coupling_size_MHz": 0.743, "highest_NQR_line_MHz": 0.159}, "V": {"Vzz_1e21_V_per_m2": -3.2, "asymmetry": 0.0, "isotope": "51V", "quadrupole_coupling_size_MHz": 4.02, "highest_NQR_line_MHz": 0.862}, "Pt1": {"Vzz_1e21_V_per_m2": -6.08, "asymmetry": 0.0, "Vzz_axis": "along c"}, "Pt2": {"Vzz_1e21_V_per_m2": -7.96, "asymmetry": 0.42, "Vzz_axis": "at right angles to c"}, "Pt3": {"Vzz_1e21_V_per_m2": -8.41, "asymmetry": 0.0, "Vzz_axis": "along c"}, "Pt4": {"Vzz_1e21_V_per_m2": -5.56, "asymmetry": 0.04, "Vzz_axis": "at right angles to c"}}}, "structure": {"cell": {"a": 3.943, "c": 11.896}, "sites": [["Sc", "2g", 0, 0, 0.3333], ["V", "1a", 0, 0, 0], ["Pt", "1c", 0.5, 0.5, 0], ["Pt", "2e", 0, 0.5, 0.5], ["Pt", "2h", 0.5, 0.5, 0.3302], ["Pt", "4i", 0, 0.5, 0.1599]], "relaxed_in": "r²SCAN", "starting_structure": "a calculated one from the Alexandria database"}, "ground_state": {"method": "r²SCAN", "program": "dft", "energy_above_hull_meV_per_atom": 0, "magnetic_order": "ferromagnetic", "kind_of_order_is_decided_in_this_method": false}, "notes_on_the_results": {"notes": ["By Löwdin's projections in the DFT code, Pt1's d orbitals hold 8.94 electrons, and dxy + dx²−y² − (dxz + dyz)/2 − dz² is +0.01, with z along the axis of Vzz; Pt2's d orbitals hold 8.99 electrons, and dxy + dx²−y² − (dxz + dyz)/2 − dz² is +0.06, with z along the axis of Vzz; Pt3's d orbitals hold 8.99 electrons, and dxy + dx²−y² − (dxz + dyz)/2 − dz² is +0.07, with z along the axis of Vzz. These counts move charge from anions to cations, so they compare only between sites with like neighbours, and to about 0.03 electron. A positive imbalance makes Vzz more positive, but uneven p orbitals, which aren't counted, often outweigh it.", "The gradient at Pt1, Pt2, Pt3 and Pt4 is what is left of large parts that cancel.", "At Sc and V, a coarser mesh of k-points may change the gradient by up to a quarter, or by 0.04 × 10²¹ V/m² where it is small.", "We haven't compared a gradient at Pt1, Pt2, Pt3 and Pt4 with measurement, so the known error doesn't cover it.", "The remaining notes are on the crystal's structure and ground state.", "The magnetic order is undecided, since the lowest states are too close to rank with confidence."]}, "run_times": {"this_property": ["r²SCAN single point with electric field gradients (12 atoms, 1,014 k-points, spin-polarised): 1.9 min on 16 vCPUs (Intel Xeon).", "r²SCAN single point with electric field gradients on a coarser k-mesh as a check (12 atoms, 486 k-points, spin-polarised): 1.9 min on 4 vCPUs (Intel Xeon).", "r²SCAN single point (12 atoms, 648 k-points, spin-polarised): 53 s on 16 vCPUs (AMD EPYC).", "Together these used 52 vCPU-minutes."]}}